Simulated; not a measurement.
{"material": "amorphous Si₆₆Al₃₄ oxynitride with 11% N", "nominal_atomic_percent": {"Al": 12.43, "N": 6.98, "O": 56.45, "Si": 24.14}, "how_its_cells_were_made": "The learned potential PET-MAD-S 1.6 cooled 6 melts of about 101 atoms (starting temperature 3900 to 4400 K) at 86 to 97 K/ps, with its pressure corrected to DFT's, to 45% of their starting temperature, and then to 300 K in a few ps. VASP, in r²SCAN+rVV10 without spin, then relaxed each glass's atoms and volume at 0 K. Springs kept the hot anions from pairing. So fast a quench leaves more disorder than a real glass has, and the composition may really crystallise or unmix.", "cell": "Number 3 of 6. One cell's values scatter about the glass's.", "atoms_in_the_cell": {"Al": 11, "N": 7, "O": 54, "Si": 24}, "structure": {"method": "A learned potential's quench, last relaxed in r²SCAN+rVV10 by our DFT code.", "cubic_cell_side_angstrom": 10.686, "positions_angstrom": {"Al": [[7.94, 7.69, 1.77], [8.64, 1.56, 8.3], [4.16, 2.0, 4.92], [5.84, 2.67, 9.67], [2.75, 2.56, 2.69], [7.16, 4.49, 2.31], [4.33, 5.18, 3.76], [9.3, 4.77, 4.01], [5.58, 1.41, 1.91], [3.67, 5.93, 9.23], [5.78, 0.23, 9.22]], "N": [[8.64, 1.15, 3.6], [8.72, 1.3, 6.44], [10.02, 9.25, 4.3], [7.47, 8.25, 3.5], [2.37, 5.08, 6.03], [3.85, 0.44, 6.03], [3.52, 7.87, 6.08]], "O": [[1.19, 8.18, 2.61], [7.3, 8.79, 0.62], [7.18, 6.01, 1.23], [4.47, 5.68, 7.44], [8.4, 5.81, 7.98], [7.01, 2.65, 2.05], [6.14, 9.88, 7.93], [0.97, 7.39, 5.18], [6.46, 2.11, 5.04], [4.24, 1.71, 3.08], [10.62, 7.24, 8.21], [5.09, 10.08, 10.58], [5.11, 2.15, 0.43], [5.37, 5.07, 2.35], [0.25, 0.11, 2.42], [5.07, 7.67, 1.32], [3.66, 2.87, 6.77], [2.93, 4.37, 8.8], [1.23, 9.46, 8.57], [7.13, 1.39, 9.31], [9.57, 7.44, 1.43], [8.99, 3.93, 2.43], [3.01, 4.31, 2.58], [2.13, 1.12, 8.24], [1.4, 2.33, 1.72], [9.38, 6.47, 3.93], [4.59, 5.54, 10.61], [8.82, 3.29, 8.28], [9.35, 3.5, 5.14], [6.82, 4.2, 6.65], [7.31, 4.61, 4.09], [6.5, 4.18, 9.17], [8.88, 7.65, 6.12], [0.19, 1.16, 4.85], [6.22, 10.61, 2.54], [2.8, 6.3, 3.8], [4.73, 1.52, 8.57], [4.85, 9.23, 4.27], [2.55, 7.16, 8.86], [1.02, 5.87, 1.62], [8.19, 8.31, 8.5], [7.02, 10.28, 5.1], [9.55, 1.77, 1.08], [4.86, 3.75, 4.72], [0.67, 3.02, 6.44], [5.73, 7.78, 9.47], [2.45, 2.69, 4.49], [2.18, 9.61, 4.53], [10.15, 0.81, 8.66], [6.23, 7.52, 6.9], [1.05, 0.47, 10.62], [5.2, 6.18, 4.9], [0.74, 4.57, 3.98], [0.93, 7.95, 10.66]], "Si": [[0.44, 7.42, 1.39], [5.49, 6.11, 1.08], [1.5, 3.77, 5.29], [6.38, 9.56, 3.77], [0.41, 1.18, 1.21], [1.16, 7.93, 9.06], [3.63, 9.53, 5.3], [6.46, 3.77, 5.18], [3.34, 4.42, 7.28], [9.09, 7.24, 7.67], [8.62, 2.28, 2.31], [3.52, 1.32, 7.47], [8.85, 7.91, 4.51], [1.77, 5.31, 2.88], [7.68, 4.37, 8.06], [0.93, 8.66, 4.13], [2.4, 6.73, 5.44], [6.6, 8.39, 8.21], [4.92, 6.87, 6.29], [10.03, 2.2, 5.82], [0.92, 0.31, 9.0], [7.72, 1.03, 5.12], [10.08, 0.2, 3.8], [5.77, 8.67, 0.2]]}}, "density": {"method": "The volume that VASP's r²SCAN+rVV10 gave after the learned potential's quench.", "known_error": "It was 4% from the measured density (root mean square) in 45 oxide glasses and dense films.", "g_per_cm3": 2.63}, "thermal_conductivity": {"method": "Calculated by the harmonic theory of Allen and Feldman, in r²SCAN+rVV10 without spin, by our plane-wave PAW DFT code. That relaxed the cell's atoms again at its volume, to 0.003 eV/Å, and found its force constants by perturbation theory, at 500 eV and Γ. They were interpolated to 4×4×4 wavevectors, with the long-ranged forces of the Born charges. A mode's diffusivity sums its couplings to the others by the heat flux, and we gave that sum's delta function a Gaussian's standard deviation of 1.6 meV, which is four spacings of the lower half of the modes. The modes have Bose–Einstein statistics, and the structure is frozen at every temperature. Anharmonicity, the long free paths of sound waves, any electrons' heat and a film's interfaces are left out.", "known_error": "It usually reads low, and it failed its check on films. For about 55 bulk oxide glasses at room temperature, it gave a median 0.8 of the measured value, and 0.65 to 1.1 for eight in ten. About a quarter of those were measured as diffusivities, which we multiplied by our own heat capacities. For 19 oxide and nitride films the median was 0.8 too, but that range was 0.5 to 1.6, and it predicted the changes between one laboratory's films no better than assuming none. In–Zn and In–Ga–Zn oxides read 0.45 to 0.75, and no oxide of Hf or Zr could be checked. Other temperatures are nearly unchecked, and the cold values can be much lower still, as Si₃N₄'s was at 100 K.", "at_300_k_w_per_m_k": 0.995, "along_x_y_and_z_at_300_k_w_per_m_k": [1.01, 1.07, 0.912], "by_temperature_w_per_m_k": {"100 K": 0.443, "150 K": 0.648, "200 K": 0.799, "250 K": 0.911, "300 K": 0.995, "400 K": 1.11, "500 K": 1.18, "600 K": 1.23}}, "dielectric_response": {"method": "Perturbation theory in r²SCAN+rVV10 by our DFT code, on a shifted 2×2×2 mesh, with the ions' part from the harmonic modes at Γ. One soft mode can dominate that part in a cell.", "known_error": "These weren't themselves checked against measurements. In 356 oxide cells both constants were a median 2% above those of a method in VASP, whose static constant erred by about 25% against measured oxides. That one was 1.6 to 1.8 times too high for five of nine films with much La or Zr, and only 0.4 to 0.6 of the four highest measured constants, those of Nb₂O₅, SrTa₂O₆, LaLuO₃ and a bismuth borate.", "electronic_dielectric_constant": 2.56, "static_dielectric_constant": 5.94, "mean_born_charges_e": {"Al": 2.73, "N": -2.02, "O": -1.71, "Si": 3.19}}, "run_times": ["r²SCAN+rVV10 relaxation, perturbation theory with a field and Allen–Feldman sums in our DFT code (96 atoms): 354 s on 16 vCPUs (AMD EPYC)."]}